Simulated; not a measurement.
{"formula": "Y3Co8Al", "space_group": "R3m", "property": "Bader charges", "method": {"name": "r²SCAN, with Bader's analysis of the density", "program": "our DFT code", "known_error": "In our tests on over 100 crystals, our DFT code's and VASP's mean charges of an element differed by 0.01 e in the median, and by about 0.3 e at most, in perchlorates, where our DFT code's match a calculation with all the electrons."}, "notes": ["Sites are numbered by element in the order of the structure's list, and are given only where an element's atoms differ by 0.05 e or more.", "A Bader charge is not an oxidation state: in a salt it's usually smaller, and in an alloy it also counts how the atoms share the space.", "Our own script averages the atoms' charges, and gives any maximum of the density on a bond between two like atoms of a non-metal or metalloid to those atoms.", "Electrons between the atoms, as in an electride, count as an atom's unless the density has a maximum there.", "The remaining notes are on the crystal's structure and ground state.", "r²SCAN puts the magnetic metals Cr, Fe and Co too low in energy beside many of their compounds, so one that has been made can seem unstable, most of all where that element is among its competing phases.", "r²SCAN can give a metal moments that are too large, or that the real one lacks, and can choose the wrong order."], "structure": {"cell": {"a": 5.004, "c": 24.53}, "sites": [["Y", "3a", 0, 0, 0], ["Y", "3a", 0, 0, 0.1284], ["Y", "3a", 0, 0, 0.5083], ["Co", "3a", 0, 0, 0.3123], ["Co", "3a", 0, 0, 0.8157], ["Co", "9b", 0.1622, 0.8378, 0.9014], ["Co", "9b", 0.168, 0.832, 0.3957], ["Al", "3a", 0, 0, 0.6301]], "relaxed_in": "r²SCAN", "starting_structure": "a calculated one from the Alexandria database"}, "values": {"mean_charges_e": {"Y": 1.48, "Co": -0.63, "Al": 0.57}, "charges_of_unlike_sites_e": {"Co1": -0.53, "Co2": -0.71, "Co3": -0.6, "Co4": -0.66}, "mean_basin_volumes_Å3": {"Y": 14.1, "Co": 15.2, "Al": 13.7}}, "ground_state": {"method": "r²SCAN", "program": "our DFT code", "energy_above_hull_meV_per_atom": 87, "magnetic_order": "ferromagnetic"}, "run_times": {"this_property": ["Our DFT code, r²SCAN single point with Bader charges (12 atoms, 512 k-points, spin-polarised): 41 s on 16 vCPUs (AMD EPYC)."]}}